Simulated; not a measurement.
{"material": "amorphous Si₀.₆Ca₀.₄O₁.₁₆N₀.₂₉ on SiGe", "family": "amorphous insulators on silicon, germanium and other cubic channels", "design": {"channel": "SiGe", "host": "Si", "guest": "Ca", "share": 0.4, "nitrogen": 0.2}, "what": "one periodic stack of amorphous Si₀.₆Ca₀.₄O₁.₁₆N₀.₂₉ and SiGe(001), with two interfaces", "formula": "Ca22Ge44N18O77Si77", "method": "A stack is periodic, with two abrupt interfaces on SiGe(001), and has no native oxide, interlayer, hydrogen or fixed charge. The insulator has just enough extra anions to take the electrons of the faces' cut bonds. The channel is an unstrained, ordered cell of eight atoms, and not a random alloy. The insulator was melted and quenched between the faces by the learned potential PET-MAD, with every mass set to 25 u, under restraints that keep the channel whole, its back bonds free of anions, the anions apart and the film unpolarised. Then r²SCAN relaxed it for up to about eight steps at one k-point, with the channel's inner planes held, and lined up the two sides by the potentials at their atoms. The insulator's edges are medians over 6 cells of the glass alone, which PET-MAD quenched and r²SCAN relaxed. They are from PBE0 with 1/ε∞ of exact exchange, in one snapshot of PET-MAD's zero-point and 300 K vibrations. The channel's edges are HSE06's at r²SCAN's lattice, with the valence edge raised as spin–orbit coupling raises r²SCAN's. The code is our DFT code, but for the channel's lattice and spin–orbit shift and the glass's ε∞, which are VASP's.", "check_against_measurements": {"summary": "This method failed its check, against internal photoemission from one group on 12 channels and photoemission from seven groups on silicon. Between channels, a change in the insulator's conduction edge over the channel's valence edge was 0.68 eV off (root mean square), where 0.5 was allowed and predicting no change gives 0.70. A change of insulator was 0.69 eV off for electrons, against 0.64, and 0.87 for holes, against 0.92. Without silica, both were about twice as far off as predicting no change. Against internal photoemission, the conduction edges of insulators other than silica lay 0.5 eV too low on silicon, on average, and 0.5 eV too high on germanium. Barriers for holes were 0.7 eV too high on average, and Al₂O₃'s and HfO₂'s on silicon 0.9 to 2.3 eV too high. Nine of the alloy channels weren't compared, SiGe among them. The channel's gap, which the barrier for electrons subtracts, is unchecked, as are the density, the permittivity and the bonds.", "properties": {}}, "caveats": ["The potential feels no long-range field, and it sets where the ions near the interface end up, and so the interface's dipole. Melting eight pairs again in r²SCAN moved their mean barriers by up to 0.7 eV, and the standard errors leave that out.", "A stack has a gap if r²SCAN gives it over 0.3 eV at its one k-point. The others are averaged in, and the mean is unsound if they are the majority.", "By our own rule, a cell is partly crystallised if its cations' strongest Bragg peak is over half a perfect crystal's. Glassy ones have 0.15 to 0.4 of it, and some lie between.", "The hybrid's gaps of these glasses can miss those of real films by about 2 eV either way. Silica's is 9.9 eV against a measured 8.9 (Afanas'ev and Stesmans, 2000)."], "this_stack": {"electron_barrier_ev": 2.197, "hole_barrier_ev": 3.304, "r2scan_gap_at_one_k_point_ev": 1.153}, "mean_of_all_stacks": {"electron_barrier_ev": null, "hole_barrier_ev": null, "percent_with_a_gap": 30.0}, "partly_crystallised": false, "strongest_bragg_peak_of_the_cations": 0.201, "mean_atom_of_the_channel_faces": {"bonds_to_insulator_anions": 2.0, "bonds_to_insulator_cations": 0.0, "bonds_along_the_face": 0.0, "share_with_under_four_bonds": 0.0}, "largest_force_left_ev_angstrom": 0.081, "quench_ps": 14.1, "structure_from_learned_potential": {"lattice_angstrom": [[11.106, 0.0, 0.0], [0.0, 11.106, 0.0], [0.0, 0.0, 33.699]], "sites_fractional": [["Si", 0.0181, 0.0005, 0.417], ["Ge", 0.2179, 0.2019, 0.4167], ["Si", 0.9866, 0.4686, 0.4171], ["Ge", 0.272, 0.7782, 0.4049], ["Si", 0.4844, 0.9693, 0.4081], ["Ge", 0.7587, 0.2817, 0.4131], ["Si", 0.5216, 0.5165, 0.4109], ["Ge", 0.7384, 0.7318, 0.408], ["Si", 0.1162, 0.3578, 0.3751], ["Ge", 0.3751, 0.1178, 0.3717], ["Si", 0.123, 0.8866, 0.3681], ["Ge", 0.3817, 0.6198, 0.3698], ["Si", 0.6227, 0.3818, 0.3683], ["Ge", 0.8798, 0.1225, 0.3771], ["Si", 0.619, 0.867, 0.3674], ["Ge", 0.8931, 0.6174, 0.3728], ["Si", 0.9978, 0.2438, 0.3311], ["Ge", 0.2491, 0.0046, 0.3275], ["Si", 0.0055, 0.7504, 0.3304], ["Ge", 0.241, 0.4938, 0.3326], ["Si", 0.5011, 0.2479, 0.3309], ["Ge", 0.7481, 0.0032, 0.3318], ["Si", 0.4997, 0.7444, 0.3274], ["Ge", 0.7524, 0.5051, 0.3293], ["Si", 0.1223, 0.125, 0.2884], ["Ge", 0.3778, 0.375, 0.2884], ["Si", 0.1223, 0.625, 0.2884], ["Ge", 0.3778, 0.875, 0.2884], ["Si", 0.6223, 0.125, 0.2884], ["Ge", 0.8778, 0.375, 0.2884], ["Si", 0.6223, 0.625, 0.2884], ["Ge", 0.8778, 0.875, 0.2884], ["Si", 0.0027, 0.0, 0.2472], ["Ge", 0.2472, 0.25, 0.2472], ["Si", 0.0027, 0.5, 0.2472], ["Ge", 0.2472, 0.75, 0.2472], ["Si", 0.5027, 0.0, 0.2472], ["Ge", 0.7472, 0.25, 0.2472], ["Si", 0.5027, 0.5, 0.2472], ["Ge", 0.7472, 0.75, 0.2472], ["Si", 0.1223, 0.375, 0.206], ["Ge", 0.3778, 0.125, 0.206], ["Si", 0.1223, 0.875, 0.206], ["Ge", 0.3778, 0.625, 0.206], ["Si", 0.6223, 0.375, 0.206], ["Ge", 0.8778, 0.125, 0.206], ["Si", 0.6223, 0.875, 0.206], ["Ge", 0.8778, 0.625, 0.206], ["Si", 0.0027, 0.25, 0.1648], ["Ge", 0.2472, 0.0, 0.1648], ["Si", 0.0027, 0.75, 0.1648], ["Ge", 0.2472, 0.5, 0.1648], ["Si", 0.5027, 0.25, 0.1648], ["Ge", 0.7472, 0.0, 0.1648], ["Si", 0.5027, 0.75, 0.1648], ["Ge", 0.7472, 0.5, 0.1648], ["Si", 0.1223, 0.125, 0.1236], ["Ge", 0.3778, 0.375, 0.1236], ["Si", 0.1223, 0.625, 0.1236], ["Ge", 0.3778, 0.875, 0.1236], ["Si", 0.6223, 0.125, 0.1236], ["Ge", 0.8778, 0.375, 0.1236], ["Si", 0.6223, 0.625, 0.1236], ["Ge", 0.8778, 0.875, 0.1236], ["Si", 0.0092, 0.995, 0.0812], ["Ge", 0.252, 0.2469, 0.0809], ["Si", 0.0004, 0.5069, 0.0828], ["Ge", 0.251, 0.7475, 0.081], ["Si", 0.5044, 0.0, 0.0826], ["Ge", 0.7513, 0.2472, 0.0843], ["Si", 0.5039, 0.5004, 0.0811], ["Ge", 0.7504, 0.7492, 0.0802], ["Si", 0.12, 0.3782, 0.0446], ["Ge", 0.393, 0.1272, 0.039], ["Si", 0.1297, 0.8706, 0.0377], ["Ge", 0.3906, 0.6336, 0.0378], ["Si", 0.63, 0.3714, 0.0432], ["Ge", 0.8927, 0.1345, 0.0441], ["Si", 0.6233, 0.8784, 0.0404], ["Ge", 0.894, 0.6403, 0.0375], ["Si", 0.9882, 0.2771, 0.0007], ["Ge", 0.2709, 0.9907, 0.9986], ["Si", 0.0422, 0.7346, 0.9889], ["Ge", 0.2349, 0.5142, 0.0049], ["Si", 0.5487, 0.2247, 0.9995], ["Ge", 0.7521, 0.0198, 0.0057], ["Si", 0.4918, 0.7814, 0.9942], ["Ge", 0.7676, 0.4927, 0.0049], ["Si", 0.6041, 0.1283, 0.474], ["N", 0.7326, 0.5359, 0.9555], ["O", 0.1085, 0.4349, 0.6291], ["Ca", 0.5916, 0.659, 0.6633], ["Si", 0.5512, 0.3958, 0.6331], ["Si", 0.0895, 0.9264, 0.8329], ["Si", 0.411, 0.3945, 0.9399], ["O", 0.7285, 0.0813, 0.4951], ["O", 0.2175, 0.6273, 0.5107], ["O", 0.4254, 0.9708, 0.6962], ["Ca", 0.5481, 0.2696, 0.8552], ["Si", 0.6137, 0.5992, 0.9359], ["Si", 0.0868, 0.7181, 0.9004], ["N", 0.3329, 0.7534, 0.5729], ["N", 0.5947, 0.7109, 0.589], ["O", 0.3803, 0.4332, 0.7908], ["Ca", 0.9035, 0.4141, 0.9247], ["N", 0.4779, 0.3221, 0.5969], ["O", 0.3887, 0.8748, 0.9773], ["O", 0.8371, 0.9482, 0.9677], ["Si", 0.6894, 0.5148, 0.8561], ["O", 0.8433, 0.3389, 0.8008], ["O", 0.8271, 0.8787, 0.8949], ["O", 0.6591, 0.4863, 0.6127], ["N", 0.379, 0.3534, 0.8934], ["N", 0.1124, 0.0922, 0.4448], ["N", 0.9677, 0.3375, 0.7319], ["O", 0.1377, 0.8703, 0.7895], ["O", 0.1445, 0.9382, 0.5131], ["O", 0.0327, 0.4214, 0.5522], ["N", 0.7331, 0.9237, 0.8047], ["O", 0.5656, 0.4739, 0.8309], ["O", 0.1273, 0.8696, 0.642], ["O", 0.496, 0.777, 0.514], ["O", 0.786, 0.6194, 0.6937], ["O", 0.2108, 0.9924, 0.8499], ["Si", 0.3509, 0.223, 0.4973], ["O", 0.4837, 0.5235, 0.9341], ["Ca", 0.3596, 0.9264, 0.5059], ["O", 0.7291, 0.5619, 0.5381], ["O", 0.0075, 0.027, 0.9154], ["O", 0.0923, 0.5043, 0.7806], ["Si", 0.2391, 0.9378, 0.7609], ["O", 0.427, 0.6571, 0.8156], ["O", 0.7758, 0.0575, 0.5691], ["O", 0.8526, 0.1193, 0.7674], ["O", 0.9451, 0.9078, 0.4456], ["Si", 0.8937, 0.8134, 0.4798], ["O", 0.2053, 0.3037, 0.761], ["Ca", 0.3176, 0.1736, 0.7114], ["O", 0.6394, 0.0987, 0.7003], ["O", 0.0138, 0.6764, 0.6751], ["N", 0.2812, 0.4923, 0.5771], ["Si", 0.1138, 0.6497, 0.4773], ["Ca", 0.7348, 0.9345, 0.7323], ["O", 0.3129, 0.2662, 0.4527], ["Ca", 0.3216, 0.9097, 0.9106], ["N", 0.7621, 0.147, 0.8443], ["Si", 0.0992, 0.4046, 0.7454], ["O", 0.8811, 0.3776, 0.9915], ["Si", 0.8952, 0.7074, 0.7051], ["Si", 0.4859, 0.5391, 0.7945], ["O", 0.053, 0.8086, 0.8598], ["Ca", 0.358, 0.5736, 0.8747], ["O", 0.5627, 0.7294, 0.9546], ["Ca", 0.5518, 0.1289, 0.5745], ["Si", 0.6149, 0.2477, 0.7073], ["O", 0.4855, 0.2585, 0.7261], ["N", 0.4603, 0.0005, 0.8616], ["N", 0.476, 0.1337, 0.5012], ["Si", 0.2535, 0.6351, 0.5585], ["Si", 0.8578, 0.2663, 0.7578], ["Ca", 0.6671, 0.9942, 0.881], ["Si", 0.5515, 0.0137, 0.6709], ["Si", 0.8234, 0.2857, 0.8494], ["O", 0.0219, 0.592, 0.8904], ["O", 0.8713, 0.3914, 0.4359], ["O", 0.3664, 0.3407, 0.524], ["O", 0.9691, 0.1029, 0.5143], ["Ca", 0.9018, 0.4983, 0.513], ["O", 0.6543, 0.2512, 0.4521], ["O", 0.3798, 0.8846, 0.4302], ["Si", 0.1088, 0.071, 0.4981], ["Ca", 0.1322, 0.6725, 0.7491], ["O", 0.5799, 0.0272, 0.4388], ["O", 0.2332, 0.7191, 0.8995], ["O", 0.966, 0.9976, 0.8238], ["Si", 0.1225, 0.4748, 0.5837], ["Si", 0.108, 0.1267, 0.9331], ["O", 0.925, 0.6941, 0.7513], ["O", 0.1532, 0.4839, 0.7085], ["Ca", 0.7255, 0.8798, 0.6007], ["O", 0.7856, 0.5825, 0.8269], ["O", 0.8986, 0.8503, 0.6892], ["Si", 0.8345, 0.0432, 0.5261], ["N", 0.2225, 0.0432, 0.952], ["Ca", 0.8478, 0.7766, 0.8385], ["O", 0.1331, 0.6201, 0.9809], ["Ca", 0.9649, 0.4568, 0.671], ["Si", 0.9987, 0.8136, 0.6504], ["Si", 0.9213, 0.915, 0.9295], ["O", 0.7294, 0.2978, 0.7342], ["O", 0.5066, 0.517, 0.5497], ["N", 0.7295, 0.3811, 0.8746], ["O", 0.1802, 0.7301, 0.4442], ["O", 0.8608, 0.8955, 0.5195], ["Si", 0.8231, 0.0456, 0.8114], ["O", 0.5456, 0.8183, 0.7383], ["Si", 0.2663, 0.2787, 0.8721], ["Ca", 0.5226, 0.8474, 0.8044], ["O", 0.569, 0.557, 0.7571], ["Ca", 0.0055, 0.4735, 0.8371], ["O", 0.4886, 0.9291, 0.5735], ["O", 0.3524, 0.9867, 0.7887], ["O", 0.9152, 0.8102, 0.6117], ["O", 0.4874, 0.0825, 0.636], ["Ca", 0.0413, 0.8172, 0.5576], ["N", 0.3312, 0.2067, 0.8287], ["O", 0.9539, 0.3086, 0.8683], ["O", 0.4963, 0.2944, 0.9607], ["O", 0.6394, 0.6202, 0.8875], ["N", 0.9864, 0.7064, 0.4965], ["O", 0.4007, 0.7427, 0.6749], ["O", 0.4707, 0.4913, 0.658], ["O", 0.6447, 0.1246, 0.9817], ["O", 0.1156, 0.6319, 0.5803], ["Ca", 0.5799, 0.614, 0.4899], ["O", 0.6278, 0.6191, 0.4201], ["O", 0.2983, 0.8161, 0.7396], ["N", 0.0363, 0.2366, 0.9571], ["O", 0.227, 0.1505, 0.5128], ["Ca", 0.7629, 0.5263, 0.7598], ["O", 0.2035, 0.3818, 0.8405], ["O", 0.1734, 0.1948, 0.8942], ["Ca", 0.2797, 0.5413, 0.6547], ["Si", 0.2823, 0.3316, 0.8013], ["O", 0.6311, 0.3114, 0.6638], ["N", 0.0168, 0.7915, 0.9415], ["Si", 0.6299, 0.5701, 0.5732], ["O", 0.1924, 0.0357, 0.7318], ["O", 0.4725, 0.483, 0.4528], ["Si", 0.4246, 0.8284, 0.7128], ["Si", 0.4086, 0.4106, 0.5638], ["O", 0.6356, 0.8978, 0.6628], ["O", 0.2902, 0.4277, 0.9642], ["Si", 0.3469, 0.05, 0.8339], ["Ca", 0.3302, 0.8912, 0.6271], ["O", 0.7688, 0.7607, 0.4599], ["Si", 0.484, 0.7846, 0.5624], ["O", 0.0632, 0.5216, 0.4552]]}, "structure_after_r2scan": {"lattice_angstrom": [[11.106, 0.0, 0.0], [0.0, 11.106, 0.0], [0.0, 0.0, 33.699]], "sites_fractional": [["Si", 0.0168, 0.0011, 0.4162], ["Ge", 0.2175, 0.2027, 0.4167], ["Si", 0.9853, 0.4696, 0.4166], ["Ge", 0.2699, 0.7798, 0.4047], ["Si", 0.4834, 0.9693, 0.4082], ["Ge", 0.7588, 0.283, 0.4129], ["Si", 0.5199, 0.516, 0.411], ["Ge", 0.7342, 0.7303, 0.4078], ["Si", 0.1154, 0.3569, 0.3754], ["Ge", 0.3747, 0.1192, 0.3722], ["Si", 0.1234, 0.8868, 0.3678], ["Ge", 0.3795, 0.6211, 0.3706], ["Si", 0.6223, 0.3813, 0.3688], ["Ge", 0.8774, 0.1227, 0.3775], ["Si", 0.6175, 0.8659, 0.3676], ["Ge", 0.8917, 0.6202, 0.3733], ["Si", 0.9967, 0.2435, 0.3309], ["Ge", 0.2501, 0.0046, 0.3272], ["Si", 0.0052, 0.7506, 0.33], ["Ge", 0.2408, 0.4934, 0.3324], ["Si", 0.5011, 0.2484, 0.3306], ["Ge", 0.7473, 0.002, 0.3316], ["Si", 0.4982, 0.7435, 0.3273], ["Ge", 0.7518, 0.5046, 0.3294], ["Si", 0.1223, 0.125, 0.2884], ["Ge", 0.3778, 0.375, 0.2884], ["Si", 0.1223, 0.625, 0.2884], ["Ge", 0.3778, 0.875, 0.2884], ["Si", 0.6223, 0.125, 0.2884], ["Ge", 0.8778, 0.375, 0.2884], ["Si", 0.6223, 0.625, 0.2884], ["Ge", 0.8778, 0.875, 0.2884], ["Si", 0.0027, 0.0, 0.2472], ["Ge", 0.2472, 0.25, 0.2472], ["Si", 0.0027, 0.5, 0.2472], ["Ge", 0.2472, 0.75, 0.2472], ["Si", 0.5027, 0.0, 0.2472], ["Ge", 0.7472, 0.25, 0.2472], ["Si", 0.5027, 0.5, 0.2472], ["Ge", 0.7472, 0.75, 0.2472], ["Si", 0.1223, 0.375, 0.206], ["Ge", 0.3778, 0.125, 0.206], ["Si", 0.1223, 0.875, 0.206], ["Ge", 0.3778, 0.625, 0.206], ["Si", 0.6223, 0.375, 0.206], ["Ge", 0.8778, 0.125, 0.206], ["Si", 0.6223, 0.875, 0.206], ["Ge", 0.8778, 0.625, 0.206], ["Si", 0.0027, 0.25, 0.1648], ["Ge", 0.2472, 0.0, 0.1648], ["Si", 0.0027, 0.75, 0.1648], ["Ge", 0.2472, 0.5, 0.1648], ["Si", 0.5027, 0.25, 0.1648], ["Ge", 0.7472, 0.0, 0.1648], ["Si", 0.5027, 0.75, 0.1648], ["Ge", 0.7472, 0.5, 0.1648], ["Si", 0.1223, 0.125, 0.1236], ["Ge", 0.3778, 0.375, 0.1236], ["Si", 0.1223, 0.625, 0.1236], ["Ge", 0.3778, 0.875, 0.1236], ["Si", 0.6223, 0.125, 0.1236], ["Ge", 0.8778, 0.375, 0.1236], ["Si", 0.6223, 0.625, 0.1236], ["Ge", 0.8778, 0.875, 0.1236], ["Si", 0.0063, 0.9962, 0.0813], ["Ge", 0.2498, 0.2487, 0.0815], ["Si", 0.9983, 0.5077, 0.0829], ["Ge", 0.2484, 0.7483, 0.0811], ["Si", 0.5018, 0.0011, 0.0826], ["Ge", 0.7494, 0.2479, 0.0845], ["Si", 0.5012, 0.5009, 0.0814], ["Ge", 0.7485, 0.7506, 0.0805], ["Si", 0.1142, 0.3753, 0.0447], ["Ge", 0.386, 0.1263, 0.0393], ["Si", 0.125, 0.8705, 0.0375], ["Ge", 0.3844, 0.6307, 0.0376], ["Si", 0.6251, 0.3709, 0.0436], ["Ge", 0.8872, 0.1325, 0.0435], ["Si", 0.6183, 0.8767, 0.0402], ["Ge", 0.8874, 0.6388, 0.037], ["Si", 0.9811, 0.2767, 0.0009], ["Ge", 0.2638, 0.9906, 0.9988], ["Si", 0.0363, 0.7334, 0.9895], ["Ge", 0.2271, 0.5117, 0.0055], ["Si", 0.54, 0.2249, 0.0009], ["Ge", 0.7445, 0.0181, 0.0056], ["Si", 0.483, 0.78, 0.9953], ["Ge", 0.7602, 0.491, 0.0054], ["Si", 0.603, 0.1294, 0.474], ["N", 0.7199, 0.5297, 0.9557], ["O", 0.0961, 0.4465, 0.6283], ["Ca", 0.5814, 0.6601, 0.662], ["Si", 0.5395, 0.397, 0.6335], ["Si", 0.078, 0.9254, 0.8326], ["Si", 0.3967, 0.3885, 0.941], ["O", 0.728, 0.0842, 0.4953], ["O", 0.2146, 0.6321, 0.5104], ["O", 0.4106, 0.9699, 0.6951], ["Ca", 0.5341, 0.2624, 0.855], ["Si", 0.5988, 0.593, 0.9374], ["Si", 0.0765, 0.7171, 0.9002], ["N", 0.3297, 0.7585, 0.5732], ["N", 0.5894, 0.709, 0.5893], ["O", 0.3599, 0.437, 0.7886], ["Ca", 0.8863, 0.4076, 0.9251], ["N", 0.4672, 0.3236, 0.5973], ["O", 0.3815, 0.8746, 0.978], ["O", 0.8236, 0.9503, 0.9654], ["Si", 0.6687, 0.5115, 0.856], ["O", 0.829, 0.3384, 0.8008], ["O", 0.8203, 0.8741, 0.8932], ["O", 0.6494, 0.4856, 0.6136], ["N", 0.3676, 0.3514, 0.8938], ["N", 0.112, 0.0904, 0.4446], ["N", 0.949, 0.3402, 0.7314], ["O", 0.1266, 0.8689, 0.7894], ["O", 0.1409, 0.9347, 0.5125], ["O", 0.0279, 0.4298, 0.5508], ["N", 0.7201, 0.9229, 0.8042], ["O", 0.5447, 0.4693, 0.8308], ["O", 0.1169, 0.8746, 0.6437], ["O", 0.4923, 0.7786, 0.5144], ["O", 0.7764, 0.6212, 0.6944], ["O", 0.1987, 0.9928, 0.8495], ["Si", 0.3489, 0.223, 0.4976], ["O", 0.4685, 0.5185, 0.9382], ["Ca", 0.3554, 0.9255, 0.5039], ["O", 0.7238, 0.5577, 0.5386], ["O", 0.9994, 0.0235, 0.9149], ["O", 0.0746, 0.5042, 0.7802], ["Si", 0.2273, 0.9372, 0.7609], ["O", 0.4138, 0.6568, 0.8157], ["O", 0.7778, 0.057, 0.5692], ["O", 0.8393, 0.1195, 0.7671], ["O", 0.9435, 0.9084, 0.4449], ["Si", 0.8906, 0.8145, 0.4785], ["O", 0.1864, 0.3025, 0.761], ["Ca", 0.3005, 0.1725, 0.7093], ["O", 0.622, 0.0994, 0.7004], ["O", 0.0041, 0.6808, 0.6768], ["N", 0.2749, 0.4979, 0.5774], ["Si", 0.1106, 0.6514, 0.4767], ["Ca", 0.7207, 0.9367, 0.7312], ["O", 0.3106, 0.2666, 0.4533], ["Ca", 0.3108, 0.909, 0.9111], ["N", 0.75, 0.1442, 0.8441], ["Si", 0.0818, 0.4043, 0.745], ["O", 0.8759, 0.3785, 0.9923], ["Si", 0.8837, 0.7115, 0.706], ["Si", 0.4691, 0.5377, 0.7941], ["O", 0.0436, 0.8076, 0.8596], ["Ca", 0.3542, 0.5746, 0.8761], ["O", 0.5521, 0.7248, 0.9558], ["Ca", 0.5437, 0.1318, 0.5746], ["Si", 0.5969, 0.2475, 0.708], ["O", 0.4671, 0.2562, 0.7268], ["N", 0.4489, 0.0039, 0.8615], ["N", 0.4765, 0.1378, 0.5022], ["Si", 0.2502, 0.6408, 0.558], ["Si", 0.8415, 0.2664, 0.7575], ["Ca", 0.6583, 0.9884, 0.8798], ["Si", 0.5364, 0.0154, 0.6701], ["Si", 0.8083, 0.2842, 0.8488], ["O", 0.0114, 0.5914, 0.89], ["O", 0.8699, 0.3936, 0.4363], ["O", 0.3533, 0.339, 0.5255], ["O", 0.9692, 0.1016, 0.5143], ["Ca", 0.8954, 0.4997, 0.5107], ["O", 0.6528, 0.2515, 0.4516], ["O", 0.3779, 0.8855, 0.4305], ["Si", 0.108, 0.0681, 0.4972], ["Ca", 0.1199, 0.6712, 0.7488], ["O", 0.5761, 0.025, 0.4403], ["O", 0.223, 0.7178, 0.8999], ["O", 0.9533, 0.9944, 0.8231], ["Si", 0.1157, 0.4834, 0.5829], ["Si", 0.0981, 0.1246, 0.933], ["O", 0.9119, 0.7003, 0.7525], ["O", 0.1369, 0.4831, 0.7083], ["Ca", 0.7166, 0.8818, 0.5998], ["O", 0.7619, 0.5838, 0.8271], ["O", 0.8854, 0.8531, 0.689], ["Si", 0.8337, 0.0435, 0.5257], ["N", 0.214, 0.0427, 0.9521], ["Ca", 0.8407, 0.7747, 0.8351], ["O", 0.1278, 0.6198, 0.9815], ["Ca", 0.952, 0.4624, 0.6701], ["Si", 0.9885, 0.8165, 0.6508], ["Si", 0.9117, 0.9121, 0.9286], ["O", 0.71, 0.296, 0.7357], ["O", 0.5003, 0.5159, 0.5496], ["N", 0.7123, 0.3779, 0.8738], ["O", 0.1763, 0.7336, 0.444], ["O", 0.8576, 0.8959, 0.5186], ["Si", 0.8108, 0.0444, 0.8107], ["O", 0.532, 0.8195, 0.7375], ["Si", 0.2547, 0.2782, 0.8717], ["Ca", 0.5103, 0.8455, 0.8035], ["O", 0.5549, 0.5563, 0.7574], ["Ca", 0.9961, 0.4703, 0.8379], ["O", 0.4939, 0.9293, 0.5749], ["O", 0.3411, 0.9843, 0.7888], ["O", 0.9068, 0.8096, 0.6118], ["O", 0.4706, 0.0866, 0.636], ["Ca", 0.0314, 0.8184, 0.5567], ["N", 0.3183, 0.2071, 0.8279], ["O", 0.9377, 0.3073, 0.8686], ["O", 0.4821, 0.2881, 0.9617], ["O", 0.6136, 0.6116, 0.8885], ["N", 0.9818, 0.7064, 0.4958], ["O", 0.3885, 0.742, 0.6741], ["O", 0.4595, 0.4933, 0.6583], ["O", 0.6377, 0.1265, 0.9834], ["O", 0.1118, 0.6397, 0.5797], ["Ca", 0.5736, 0.6133, 0.4901], ["O", 0.6284, 0.6153, 0.4215], ["O", 0.2854, 0.8163, 0.7389], ["N", 0.0241, 0.2328, 0.957], ["O", 0.2286, 0.143, 0.5125], ["Ca", 0.7485, 0.527, 0.7597], ["O", 0.191, 0.3812, 0.8405], ["O", 0.1623, 0.1939, 0.8939], ["Ca", 0.2693, 0.5466, 0.655], ["Si", 0.2672, 0.3314, 0.8005], ["O", 0.616, 0.3121, 0.6649], ["N", 0.0074, 0.7896, 0.9418], ["Si", 0.6237, 0.5682, 0.5733], ["O", 0.1796, 0.038, 0.733], ["O", 0.4694, 0.4826, 0.453], ["Si", 0.411, 0.8281, 0.7118], ["Si", 0.3997, 0.4123, 0.5639], ["O", 0.622, 0.9009, 0.6619], ["O", 0.2751, 0.4192, 0.9651], ["Si", 0.3343, 0.05, 0.8334], ["Ca", 0.3198, 0.8942, 0.6264], ["O", 0.7644, 0.7636, 0.4596], ["Si", 0.481, 0.7863, 0.5628], ["O", 0.0624, 0.5222, 0.455]]}, "definitions": "The barrier for holes is the channel's valence edge less the insulator's, and that for electrons is the insulator's conduction edge less the channel's. By our own rule, the glass's valence edge passes over one filled level for every 20 anions, which in oxides usually puts it 0.2 to 0.7 eV under the highest, and with nitrogen can put it further. Its conduction edge passes over up to as many empty levels that are spread over fewer than ten atoms.", "notes_on_the_results": {"why_null": "Most of this design's stacks have no gap, so charge can cross their interfaces and pin the line-up. The mean barriers are left null, as are those of each stack with no gap."}, "run_times": ["r²SCAN and HSE06 on the channel's crystal in our DFT code (8 atoms): 40 s on 16 vCPUs (AMD EPYC).", "melt, quench and vibrations of the glass with PET-MAD, 6 runs (118 atoms): 1,782 to 1,885 s each on 4 vCPUs (AMD EPYC).", "r²SCAN relaxation of the glass in our DFT code, 6 runs (118 atoms): 143 to 249 s each on 16 vCPUs (AMD EPYC, Intel Xeon).", "levels of the glass in our DFT code, once with HSE06 and twice with dielectric-dependent PBE0, 6 runs (118 atoms): 214 to 504 s each on 16 vCPUs (AMD EPYC, Intel Xeon).", "melt and quench of the insulator on the channel with PET-MAD, 10 runs (238 atoms): 566 to 3,839 s each on 16 vCPUs (AMD EPYC, Intel Xeon).", "r²SCAN relaxation of the stack in our DFT code, 10 runs (238 atoms): 177 to 350 s each on 16 vCPUs (AMD EPYC, Intel Xeon)."]}